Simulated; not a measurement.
{"formula": "Ni6RhPt", "space_group": "P4/mmm", "property": "relaxed structure and formation energy", "method": {"name": "r²SCAN", "program": "dft", "known_error": "On magnetic metals in our tests, it missed measured formation enthalpies by 0.08 eV per atom and volumes by 2% on average. Its competing phases and elements may have used any of our builds. Put on one zero, their energies agreed within 0.13 meV per atom in nine of ten, but about one magnetic run in fifty ended in another state."}, "notes": ["A learned potential took the relaxation's first steps, and DFT finished it. No distortion of lower symmetry was looked for, except any that an order of spins or orbitals brings, so the crystal may be unstable against one.", "The values with spin–orbit coupling rest on a further run, with no atom moved and the spins started along c. All the others leave it out.", "The hull is built from a list of measured and predicted phases of these elements, in the same method. Most of those were relaxed by a learned potential and then loosely by DFT, which in a few left the potential's cell as it was.", "In our tests the cohesive energies of 22 transition metals missed by 0.4 eV per atom on average, and a compound carries its elements' errors in proportion.", "The states at the Fermi level are averaged over about 0.1 eV.", "A label such as Ni1 counts that element's sites, in the structure's order.", "The formation energy is relative to ferromagnetic fcc Ni, fcc Rh and fcc Pt.", "Our list of phases has no other structure of this formula, so none was compared.", "The magnetic orders were compared without spin–orbit coupling, which is strong on Rh, and can change which is lowest.", "r²SCAN can give a metal moments that are too large, or that the real one lacks, and can choose the wrong order."], "values": {"formation_energy_eV_per_atom": -0.039, "energy_above_hull_meV_per_atom": 7, "cohesive_energy_eV_per_atom": 4.92, "band_gap_eV": 0.0, "states_at_fermi_level_per_eV_per_atom": 1.17, "unenhanced_sommerfeld_coefficient_mJ_per_K2_per_mol_of_atoms": 2.77, "density_g_per_cm3": 11.51, "volume_Å3_per_atom": 11.73, "magnetic_order": "ferromagnetic", "kind_of_order_is_decided_in_this_method": true, "net_moment_μB_per_formula_unit": 6.28, "formation_energy_with_spin_orbit_eV_per_atom": -0.037, "band_gap_with_spin_orbit_eV": 0.0, "states_at_fermi_level_with_spin_orbit_per_eV_per_atom": 1.17, "dimensions_of_bonding": 3, "is_polar": false, "nearest_neighbours_Å": {"Ni–Ni": 2.53, "Ni–Rh": 2.53, "Ni–Pt": 2.55}, "neighbours": {"Ni1": "8 Ni at 2.53 Å and 4 Rh at 2.55 Å [cuboctahedron]", "Ni2": "4 Pt at 2.55 Å and 8 Ni at 2.57 Å [cuboctahedron]", "Ni3": "8 Ni (2 at 2.53, 4 at 2.55 and 2 at 2.57 Å), 2 Rh at 2.53 Å and 2 Pt at 2.57 Å [cuboctahedron]", "Rh": "12 Ni (8 at 2.53 and 4 at 2.55 Å) [cuboctahedron]", "Pt": "12 Ni (4 at 2.55 and 8 at 2.57 Å) [cuboctahedron]"}, "shortest_distances_of_other_pairs_Å": {"Rh–Pt": 3.6, "Rh–Rh": 3.61, "Pt–Pt": 3.61}, "lowest_mixture_of_other_formulas": [{"formula": "Ni3Pt", "space_group": "Pm-3m", "share_of_atoms": 0.5, "formation_energy_eV_per_atom": -0.09, "structure_is_from": "the Materials Project"}, {"formula": "Ni4Rh", "space_group": "I4/m", "share_of_atoms": 0.469, "formation_energy_eV_per_atom": -0.002, "structure_is_from": "Alexandria"}, {"formula": "Rh", "share_of_atoms": 0.031}], "energy_above_that_mixture_meV_per_atom": 7}, "structure": {"cell": {"a": 3.608, "c": 7.204}, "sites": [["Ni", "1a", 0, 0, 0], ["Ni", "1b", 0, 0, 0.5], ["Ni", "4i", 0, 0.5, 0.2466], ["Rh", "1c", 0.5, 0.5, 0], ["Pt", "1d", 0.5, 0.5, 0.5]], "relaxed_in": "r²SCAN", "before_relaxation": {"source": "a calculated one from the Alexandria database", "space_group": "P4/mmm", "cell": {"a": 3.639, "c": 7.284}, "sites": [["Ni", "1a", 0, 0, 0], ["Ni", "1b", 0, 0, 0.5], ["Ni", "4i", 0, 0.5, 0.2467], ["Rh", "1c", 0.5, 0.5, 0], ["Pt", "1d", 0.5, 0.5, 0.5]]}}, "notes_on_the_results": {"notes": ["The relaxed crystal is itself among the listed phases, one built by analogy with a form of Mn₆RhPt."]}, "run_times": {"relaxation_and_ground_state": ["The learned potential PET-OMat, first guess at the structure, which DFT may not use (8 atoms): 9 s on 4 vCPUs (Intel Xeon).", "r²SCAN single point, 16 runs (8 atoms): from 9 s (486 k-points, light settings) to 31 s (968 k-points) on 4 vCPUs, summing to 4.7 min.", "r²SCAN relaxation, 2 runs (8 atoms, 4 steps): 9 s (384 k-points, spin-polarised) and 9 s (968 k-points) on 16 vCPUs (AMD EPYC).", "r²SCAN relaxation (8 atoms, 384 k-points, 5 steps): 12 s on 4 vCPUs (AMD EPYC).", "r²SCAN single point with band energies (8 atoms, 968 k-points, bands at 234 k-points, spin-polarised): 21 s on 16 vCPUs (Intel Xeon).", "r²SCAN single point with density of states (8 atoms, 216 k-points, 1,728-point k-mesh for the density of states, spin-polarised): 8 s on 16 vCPUs (AMD EPYC).", "r²SCAN+SOC single point with density of states (8 atoms, 216 k-points, 1,728-point k-mesh for the density of states): 19 s on 16 vCPUs (AMD EPYC).", "Together these used 38 vCPU-minutes."]}}